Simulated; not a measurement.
{"material": "Fm-3m Al(100) on P6₃/mmc Ti₂GaN(10-11)", "family": "joints between two conductors", "design": {"substrate": "Ti2GaN", "film": "Al", "fit": 1}, "method": "One abrupt interface between two stoichiometric slabs in vacuum, at 0 K, with the film strained to the substrate. Indices are on the axes of each space group's standard setting. Each crystal was relaxed beforehand in r²SCAN+rVV10 in VASP. The learned potential PET-MAD ranked its faces and endings, and with D3 chose the arrangement, and but for magnetic metals and some other magnets set the film's thinning and inner displacements and each slab's far face, which DFT holds as they are. r²SCAN+rVV10 in our DFT code (PAW, 480 eV, dipole correction) relaxed up to 6 Å on each side of the interface, and the same atoms of each slab alone, for up to three pairs of endings. The values are those of the pair with the highest work of separation less the cost of its two cuts, which is the potential's less what the bare slabs gain in DFT.", "check_against_measurements": {"summary": "The works were compared with published values for 30 pairs. The 6 pairs of solid elements, whose values rest on estimated surface energies, were 0.27 J/m² off (root mean square), but the 24 of a metal on a carbide, nitride or boride, mostly measured as liquid drops and then raised by 28% (the median by which the solid metals' calculated surface energies exceed their liquids' measured surface tensions), were 1.3 J/m² too high on average, and their differences hardly beat predicting none (1.15 against 1.26 J/m²). The work functions of 41 faces, nearly all of elements, were 0.31 eV off, and 0.11 eV too low on average. Works between other compounds, and the distance, are unchecked. About a fifth of the library was added after this comparison: most of its magnets, ordered alloys and semimetals, every crystal of over 24 atoms, and those with Pr, Nd or a noble gas.", "properties": {"work of separation": {"bar": "missed, with an error in a change of 1.18 J/m², against a bar of 0.45 and 1.44 for predicting no change", "least_change_taken_as_resolved": "1.45 J/m²"}, "contact potential": {"bar": "missed, with an error in a change of 0.41 eV, against a bar of 0.30 and 0.82 for predicting no change", "least_change_taken_as_resolved": "0.45 eV"}}}, "warnings": ["Nothing tests how far the two crystals would react in time, or whether this interface could be grown. Other faces, endings or oxygen contents can give very different values."], "caution": "Some of these results are doubtful; see the notes after them.", "substrate": {"formula": "Ti2GaN", "space_group": "P6_3/mmc", "lattice_lengths_A": [2.993, 2.993, 13.243], "face": "(10-11)", "cells_in_the_ending": 1, "outer_planes_before_relaxing": "Ga, Ti at 0.4 Å, TiN at 1.0 Å, Ti at 1.3 Å", "on_the_relaxed_bare_face": "each element's outermost atom lies at a depth of 0.0 Å for Ga, 0.4 Å for Ti and 0.8 Å for N", "bare_work_function_eV": 3.98}, "film": {"formula": "Al", "space_group": "Fm-3m", "lattice_lengths_A": [3.978, 3.978, 3.978], "face": "(100)", "cells_in_the_ending": 1, "outer_planes_before_relaxing": "Al, Al at 2.0 Å", "note": "The lattice lengths are the unstrained crystal's, and the bare levels the strained film's.", "bare_work_function_eV": 4.39}, "fit": "15 cells of Al(100) on 3 of Ti₂GaN(10-11), with [01-2] along [1-210], in 121.2 Å² and 210 atoms; the film is strained by +1.1% and +0.9% in the plane and −1.0% along its normal", "values": {"work_of_separation_J_per_m2": 2.53, "shortest_distance_across_A": 2.07, "contact_potential_eV": 0.41}, "standard_errors": {}, "definitions": {"work_of_separation_J_per_m2": "The energy to part the interface into two relaxed slabs, with the film still strained.", "shortest_distance_across_A": "The shortest distance between an atom of the substrate and one of the film.", "contact_potential_eV": "The film's work function less the substrate's, on the bare faces that join."}, "search": ["the learned potential PET-MAD, with D3's dispersion, relaxed 32 placings of 2 pairs of endings, and has a work of separation of 2.78 J/m² for this one", "Ti₂GaN ends, before relaxing and in one cell of its face, in Ga, Ti at 0.4 Å, TiN at 1.0 Å, Ti at 1.3 Å"], "other_endings": ["in the same DFT with Ti₂GaN ending in GaN, Ti at 0.6 Å, TiN at 1.2 Å, Ti at 1.5 Å, which ranks 0.36 J/m² behind: contact potential −0.04 eV and work of separation 2.17 J/m², with a bare work function of 4.42 eV for Ti₂GaN and Al–N nearest across (its joined cell's furthest atom, of Al, moved 2.56 Å; less sure, for a rearranged joined cell)"], "bonding": "shortest distance across 2.07 Å (Al–N, the film's atom first); contacts within 1.17 times their covalent radii and 0.7 Å of both atoms' shortest: Al–N 2.5 per nm² at 2.07–2.09 Å, Al–Ga 7.4 per nm² at 2.55–2.73 Å, Al–Ti 29.7 per nm² at 2.68–3.26 Å", "structure": {"cell_A": [[-8.979, 0.0, 0.0], [-4.49, -13.495, 0.0], [0.0, 0.0, 38.4]], "symbols": "N Ga Ti Ti N Ti Ti Ga N Ga Ti Ti N Ti Ti Ga N Ga Ti Ti N Ti Ti Ga N Ga Ti Ti N Ti Ti Ga N Ga Ti Ti N Ti Ti Ga N Ga Ti Ti N Ti Ti Ga N Ga Ti Ti N Ti Ti Ga N Ga Ti Ti N Ti Ti Ga N Ga Ti Ti N Ti Ti Ga N Ga Ti Ti N Ti Ti Ga N Ga Ti Ti N Ti Ti Ga N Ga Ti Ti N Ti Ti Ga N Ga Ti Ti N Ti Ti Ga N Ga Ti Ti N Ti Ti Ga N Ga Ti Ti N Ti Ti Ga Al Al Al Al Al Al Al Al Al Al Al Al Al Al Al Al Al Al Al Al Al Al Al Al Al Al Al Al Al Al Al Al Al Al Al Al Al Al Al Al Al Al Al Al Al Al Al Al Al Al Al Al Al Al Al Al Al Al Al Al Al Al Al Al Al Al Al Al Al Al Al Al Al Al Al Al Al Al Al Al Al Al Al Al Al Al Al Al Al Al", "substrate_atoms": 120, "positions_from_the_learned_potential_A": [[-10.47, -9.09, 7.35], [-8.97, -5.49, 7.55], [-1.49, -3.25, 7.94], [-8.98, -9.9, 8.14], [-8.98, -1.96, 8.33], [-10.47, -7.57, 8.54], [-1.49, -0.74, 9.04], [-10.47, -11.94, 9.4], [-8.98, -8.5, 9.64], [-10.47, -5.08, 9.95], [-8.98, -2.79, 10.33], [-10.47, -9.45, 10.75], [-1.49, -1.48, 10.95], [-8.98, -7.04, 11.12], [-8.98, -0.19, 11.58], [-8.98, -11.42, 11.92], [-10.48, -7.99, 12.2], [-8.98, -4.58, 12.4], [-1.5, -2.3, 12.85], [-8.98, -8.96, 13.27], [-8.98, -1.0, 13.47], [-10.48, -6.52, 13.67], [-8.98, -13.19, 14.08], [-10.47, -10.9, 14.52], [-8.98, -7.49, 14.74], [-1.5, -4.08, 14.94], [-8.98, -1.78, 15.37], [-10.48, -8.42, 15.83], [-1.5, -0.54, 16.03], [-8.98, -6.04, 16.22], [-10.48, -12.74, 16.59], [-9.0, -10.44, 16.94], [-10.48, -6.94, 17.33], [-8.99, -3.59, 17.31], [-1.51, -1.34, 18.05], [-8.96, -7.92, 18.33], [-5.99, -0.0, 18.49], [-10.44, -5.39, 18.8], [-9.0, -12.23, 19.1], [-10.49, -9.94, 19.16], [-7.48, -9.09, 7.35], [-5.98, -5.49, 7.55], [-7.48, -3.25, 7.94], [-5.98, -9.9, 8.14], [-5.98, -1.96, 8.33], [-7.48, -7.57, 8.54], [-7.48, -0.74, 9.04], [-7.48, -11.94, 9.4], [-5.99, -8.5, 9.64], [-7.48, -5.08, 9.95], [-5.98, -2.79, 10.33], [-7.48, -9.45, 10.75], [-7.48, -1.48, 10.95], [-5.99, -7.04, 11.12], [-5.98, -0.19, 11.58], [-5.98, -11.42, 11.92], [-7.48, -7.99, 12.2], [-5.98, -4.58, 12.4], [-7.48, -2.3, 12.85], [-5.99, -8.96, 13.27], [-5.99, -1.0, 13.47], [-7.48, -6.52, 13.67], [-5.99, -13.19, 14.08], [-7.49, -10.9, 14.52], [-5.98, -7.49, 14.75], [-7.48, -4.08, 14.93], [-5.99, -1.78, 15.37], [-7.48, -8.43, 15.82], [-7.49, -0.54, 16.03], [-5.98, -6.03, 16.22], [-7.49, -12.73, 16.6], [-5.99, -10.44, 16.9], [-7.47, -6.94, 17.31], [-6.02, -3.57, 17.33], [-7.5, -1.36, 18.06], [-5.97, -7.85, 18.44], [-7.51, -13.49, 18.5], [-7.48, -5.38, 18.75], [-6.01, -12.24, 19.1], [-7.46, -9.98, 19.1], [-4.49, -9.09, 7.35], [-2.99, -5.49, 7.55], [-4.48, -3.25, 7.94], [-11.97, -9.9, 8.14], [-2.99, -1.96, 8.33], [-4.49, -7.57, 8.54], [-4.49, -0.74, 9.04], [-4.48, -11.94, 9.4], [-2.99, -8.5, 9.64], [-4.48, -5.08, 9.95], [-2.99, -2.79, 10.33], [-4.49, -9.45, 10.75], [-4.49, -1.48, 10.95], [-2.99, -7.04, 11.12], [-2.99, -0.19, 11.58], [-11.97, -11.42, 11.92], [-4.49, -7.99, 12.2], [-2.99, -4.58, 12.4], [-4.49, -2.3, 12.85], [-2.99, -8.96, 13.27], [-2.99, -1.0, 13.47], [-4.49, -6.52, 13.67], [-11.97, -13.19, 14.08], [-4.49, -10.9, 14.52], [-3.0, -7.49, 14.75], [-4.48, -4.08, 14.95], [-3.0, -1.78, 15.37], [-4.48, -8.42, 15.85], [-4.49, -0.55, 16.03], [-2.98, -6.03, 16.23], [-4.5, -12.74, 16.59], [-11.95, -10.44, 16.92], [-4.48, -6.92, 17.34], [-2.96, -3.57, 17.36], [-4.5, -1.38, 18.08], [-2.99, -7.81, 18.49], [-4.51, -13.48, 18.49], [-4.5, -5.29, 18.68], [-11.99, -12.25, 19.08], [-4.46, -10.03, 19.08], [-11.23, -8.34, 31.05], [-9.43, -7.43, 29.03], [-11.23, -8.33, 27.04], [-9.48, -7.43, 25.03], [-11.34, -8.36, 23.07], [-10.19, -7.77, 20.77], [-12.13, -11.03, 31.05], [-10.33, -10.13, 29.03], [-12.13, -11.03, 27.04], [-10.26, -10.09, 25.11], [-12.07, -11.0, 23.35], [-10.6, -11.43, 21.23], [-5.84, -10.14, 31.05], [-4.04, -9.23, 29.03], [-5.84, -10.13, 27.04], [-4.07, -9.21, 25.11], [-5.83, -9.98, 23.04], [-4.57, -8.29, 20.89], [-8.53, -9.24, 31.05], [-6.74, -8.33, 29.03], [-8.53, -9.23, 27.04], [-6.79, -8.34, 25.06], [-8.62, -9.23, 22.92], [-7.48, -7.89, 20.76], [-8.53, -0.24, 31.05], [-11.23, -12.83, 29.03], [-8.53, -0.24, 27.04], [-11.23, -12.9, 25.11], [-8.49, -0.25, 23.1], [-6.0, -0.62, 20.46], [-6.74, -12.83, 31.05], [-4.94, -11.93, 29.03], [-6.74, -12.83, 27.04], [-4.97, -11.94, 25.06], [-6.68, -12.97, 23.12], [-4.61, -11.57, 21.32], [-9.43, -11.93, 31.05], [-7.64, -11.03, 29.03], [-9.43, -11.93, 27.04], [-7.56, -11.0, 25.06], [-9.34, -11.99, 23.36], [-7.61, -11.31, 21.33], [-9.43, -2.94, 31.05], [-7.64, -2.04, 29.03], [-9.43, -2.94, 27.04], [-7.63, -2.1, 24.96], [-9.39, -2.95, 22.73], [-9.01, -3.16, 19.85], [-3.15, -2.04, 31.05], [-1.35, -1.14, 29.03], [-3.15, -2.04, 27.04], [-1.31, -1.22, 24.99], [-3.09, -2.1, 22.83], [-9.02, -0.65, 20.47], [-5.84, -1.14, 31.05], [-4.04, -0.24, 29.03], [-5.84, -1.14, 27.04], [-3.99, -0.34, 25.06], [-5.81, -1.17, 23.05], [-3.02, -0.59, 20.51], [-10.33, -5.64, 31.05], [-8.53, -4.74, 29.03], [-10.33, -5.64, 27.04], [-8.57, -4.7, 25.0], [-10.44, -5.68, 23.09], [-8.76, -5.35, 21.11], [-4.04, -4.74, 31.05], [-2.25, -3.84, 29.03], [-4.04, -4.74, 27.04], [-2.25, -3.81, 24.95], [-4.1, -4.65, 23.0], [-2.99, -3.27, 20.05], [-6.74, -3.84, 31.05], [-4.94, -2.94, 29.03], [-6.74, -3.84, 27.04], [-4.94, -2.93, 24.98], [-6.76, -3.85, 22.86], [-6.02, -3.25, 19.99], [-4.94, -7.44, 31.05], [-3.15, -6.53, 29.03], [-4.94, -7.43, 27.04], [-3.18, -6.5, 25.06], [-4.99, -7.32, 23.22], [-3.11, -5.95, 20.89], [-7.64, -6.54, 31.05], [-5.84, -5.63, 29.03], [-7.64, -6.53, 27.04], [-5.88, -5.55, 25.05], [-7.66, -6.57, 23.17], [-5.87, -5.77, 20.98]], "relaxed_positions_A": [[-10.47, -9.09, 7.35], [-8.97, -5.49, 7.55], [-1.49, -3.25, 7.94], [-8.98, -9.9, 8.14], [-8.98, -1.96, 8.33], [-10.47, -7.57, 8.54], [-1.49, -0.74, 9.04], [-10.47, -11.94, 9.4], [-8.98, -8.5, 9.64], [-10.47, -5.08, 9.95], [-8.98, -2.79, 10.33], [-10.47, -9.45, 10.75], [-1.49, -1.48, 10.95], [-8.98, -7.04, 11.12], [-8.98, -0.19, 11.58], [-8.98, -11.42, 11.92], [-10.48, -7.99, 12.2], [-8.98, -4.58, 12.4], [-1.5, -2.3, 12.85], [-8.98, -8.96, 13.27], [-8.98, -1.0, 13.47], [-10.48, -6.52, 13.67], [-8.98, -13.18, 14.1], [-10.47, -10.91, 14.49], [-8.98, -7.49, 14.74], [-1.5, -4.09, 14.93], [-8.99, -1.79, 15.38], [-10.48, -8.43, 15.83], [-1.51, -0.54, 16.04], [-8.98, -6.04, 16.22], [-10.48, -12.72, 16.61], [-8.99, -10.43, 16.92], [-10.48, -6.94, 17.31], [-8.99, -3.6, 17.29], [-1.52, -1.37, 18.06], [-8.97, -7.86, 18.39], [-6.0, -0.01, 18.5], [-10.47, -5.4, 18.73], [-9.0, -12.23, 19.11], [-10.49, -9.97, 19.13], [-7.48, -9.09, 7.35], [-5.98, -5.49, 7.55], [-7.48, -3.25, 7.94], [-5.98, -9.9, 8.14], [-5.98, -1.96, 8.33], [-7.48, -7.57, 8.54], [-7.48, -0.74, 9.04], [-7.48, -11.94, 9.4], [-5.99, -8.5, 9.64], [-7.48, -5.08, 9.95], [-5.98, -2.79, 10.33], [-7.48, -9.45, 10.75], [-7.48, -1.48, 10.95], [-5.99, -7.04, 11.12], [-5.98, -0.19, 11.58], [-5.98, -11.42, 11.92], [-7.48, -7.99, 12.2], [-5.98, -4.58, 12.4], [-7.48, -2.3, 12.85], [-5.99, -8.96, 13.27], [-5.99, -1.0, 13.47], [-7.48, -6.52, 13.67], [-5.99, -13.18, 14.09], [-7.48, -10.91, 14.49], [-5.98, -7.49, 14.74], [-7.48, -4.09, 14.92], [-5.99, -1.79, 15.38], [-7.48, -8.43, 15.83], [-7.49, -0.54, 16.04], [-5.98, -6.04, 16.22], [-7.5, -12.72, 16.62], [-5.98, -10.44, 16.91], [-7.48, -6.94, 17.29], [-6.0, -3.59, 17.31], [-7.5, -1.38, 18.06], [-5.99, -7.86, 18.42], [-7.51, -13.5, 18.51], [-7.46, -5.4, 18.73], [-6.02, -12.24, 19.12], [-7.48, -9.98, 19.11], [-4.49, -9.09, 7.35], [-2.99, -5.49, 7.55], [-4.48, -3.25, 7.94], [-11.97, -9.9, 8.14], [-2.99, -1.96, 8.33], [-4.49, -7.57, 8.54], [-4.49, -0.74, 9.04], [-4.48, -11.94, 9.4], [-2.99, -8.5, 9.64], [-4.48, -5.08, 9.95], [-2.99, -2.79, 10.33], [-4.49, -9.45, 10.75], [-4.49, -1.48, 10.95], [-2.99, -7.04, 11.12], [-2.99, -0.19, 11.58], [-11.97, -11.42, 11.92], [-4.49, -7.99, 12.2], [-2.99, -4.58, 12.4], [-4.49, -2.3, 12.85], [-2.99, -8.96, 13.27], [-2.99, -1.0, 13.47], [-4.49, -6.52, 13.67], [-11.97, -13.18, 14.09], [-4.49, -10.91, 14.48], [-2.99, -7.49, 14.74], [-4.49, -4.09, 14.92], [-3.0, -1.79, 15.38], [-4.49, -8.43, 15.84], [-4.5, -0.54, 16.04], [-2.99, -6.04, 16.23], [-4.5, -12.73, 16.61], [-11.98, -10.43, 16.92], [-4.49, -6.94, 17.31], [-3.01, -3.59, 17.33], [-4.5, -1.38, 18.06], [-2.99, -7.83, 18.45], [-4.52, -13.51, 18.5], [-4.51, -5.38, 18.73], [-12.0, -12.25, 19.1], [-4.48, -10.02, 19.15], [-11.18, -8.34, 31.08], [-9.39, -7.44, 29.07], [-11.18, -8.34, 27.07], [-9.41, -7.44, 25.08], [-11.3, -8.38, 23.13], [-10.28, -7.93, 20.79], [-12.08, -11.04, 31.08], [-10.29, -10.14, 29.07], [-12.08, -11.04, 27.07], [-10.23, -10.11, 25.15], [-12.04, -11.03, 23.36], [-10.58, -11.45, 21.24], [-5.8, -10.14, 31.08], [-4.0, -9.24, 29.07], [-5.8, -10.14, 27.07], [-4.03, -9.22, 25.15], [-5.78, -10.01, 23.07], [-4.53, -8.09, 20.81], [-8.49, -9.24, 31.08], [-6.7, -8.34, 29.07], [-8.49, -9.24, 27.07], [-6.72, -8.34, 25.09], [-8.55, -9.22, 22.98], [-7.45, -7.93, 20.79], [-8.49, -0.25, 31.08], [-11.18, -12.84, 29.07], [-8.49, -0.24, 27.07], [-11.2, -12.9, 25.14], [-8.44, -0.25, 23.12], [-6.01, -0.63, 20.47], [-6.7, -12.84, 31.08], [-4.9, -11.94, 29.07], [-6.69, -12.84, 27.07], [-4.94, -11.95, 25.11], [-6.64, -12.97, 23.12], [-4.59, -11.64, 21.35], [-9.39, -11.94, 31.08], [-7.59, -11.04, 29.07], [-9.39, -11.94, 27.07], [-7.53, -11.01, 25.1], [-9.3, -11.99, 23.36], [-7.61, -11.32, 21.34], [-9.39, -2.95, 31.08], [-7.59, -2.04, 29.07], [-9.39, -2.94, 27.07], [-7.59, -2.08, 25.03], [-9.34, -2.97, 22.79], [-9.01, -3.22, 19.87], [-3.1, -2.05, 31.08], [-1.31, -1.14, 29.07], [-3.1, -2.04, 27.07], [-1.27, -1.2, 25.04], [-3.05, -2.11, 22.88], [-9.03, -0.68, 20.46], [-5.8, -1.15, 31.08], [-4.0, -0.24, 29.07], [-5.8, -1.14, 27.07], [-3.96, -0.32, 25.1], [-5.76, -1.14, 23.1], [-3.04, -0.61, 20.51], [-10.29, -5.64, 31.08], [-8.49, -4.74, 29.07], [-10.29, -5.64, 27.07], [-8.5, -4.7, 25.05], [-10.38, -5.69, 23.14], [-8.89, -5.55, 20.99], [-4.0, -4.74, 31.08], [-2.21, -3.84, 29.07], [-4.0, -4.74, 27.07], [-2.19, -3.82, 25.03], [-4.04, -4.69, 23.07], [-3.01, -3.26, 19.99], [-6.7, -3.85, 31.08], [-4.9, -2.94, 29.07], [-6.69, -3.84, 27.07], [-4.9, -2.94, 25.04], [-6.68, -3.81, 22.94], [-6.02, -3.25, 19.94], [-4.9, -7.44, 31.08], [-3.1, -6.54, 29.07], [-4.9, -7.44, 27.07], [-3.13, -6.52, 25.11], [-4.96, -7.35, 23.23], [-3.01, -5.86, 20.92], [-7.59, -6.54, 31.08], [-5.8, -5.64, 29.07], [-7.59, -6.54, 27.07], [-5.82, -5.59, 25.1], [-7.63, -6.51, 23.15], [-5.91, -5.69, 21.07]], "largest_force_eV_per_A": 0.055}, "notes_on_the_results": {"warnings": ["The joined cell has rearranged, moving an atom of Al in Al by 2.2 Å, and another search could end elsewhere."]}, "run_times": ["structure search with the learned potential PET-MAD and D3 (210 atoms): 464 s on 16 vCPUs (AMD EPYC).", "r²SCAN+rVV10 relaxation of a slab in our DFT code, 5 runs (90 to 210 atoms): 59 to 368 s each on 16 vCPUs (AMD EPYC).", "r²SCAN+rVV10 single point of a slab in our DFT code, 2 runs (210 atoms): 265 to 410 s each on 60 vCPUs (Intel Xeon).", "r²SCAN+rVV10 single point of a slab in our DFT code, 3 runs (90 to 120 atoms): 93 to 265 s each on 16 vCPUs (AMD EPYC, Intel Xeon)."]}